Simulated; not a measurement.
{"formula": "Rb3GaO3", "space_group": "C2/m", "property": "infrared spectrum", "method": {"name": "r²SCAN, from the harmonic vibrations at Γ and the Born charges", "program": "dft", "known_error": "In our tests of r²SCAN on 200 measured infrared and Raman lines of 41 crystals, half of the frequencies were within 1.6% and nine in ten within 7%, soft ones worst, but no intensity was compared with a measurement."}, "notes": ["By symmetry, the optical modes are 11Ag + 10Bg, seen in Raman spectra alone; and 7Au + 11Bu, seen in infrared spectra alone.", "Only a few kinds of bond are examined in naming a mode's motion, so it may also stretch others.", "The lines are at their harmonic, transverse frequencies. Stability away from Γ wasn't calculated. Intensities are areas, averaged over directions and for a mole of the formula as it's written. A relative one has the largest as 100, and is null where symmetry forbids the line. Brackets give the direction of the field that is absorbed. Only the main shares of the kinetic energy are given.", "The remaining notes are on the crystal's structure and ground state.", "The gap in r²SCAN is typically 20 to 30% too narrow, by our tests."], "caution": "Some of these results are doubtful; see the notes after them.", "values": {"infrared_active_lines": 18, "strongest_line_cm-1": 590, "its_intensity_km_per_mol": 476, "total_intensity_km_per_mol": 2486, "highest_polar_longitudinal_frequency_cm-1": 644, "lines": [{"frequency_cm-1": 45, "symmetry": "Bg", "relative_intensity": null, "raman_active": true, "kinetic_energy": "Rb 98%"}, {"frequency_cm-1": 50, "symmetry": "Bu (⊥ b)", "relative_intensity": 1, "raman_active": false, "kinetic_energy": "Rb 96%"}, {"frequency_cm-1": 59, "symmetry": "Bg", "relative_intensity": null, "raman_active": true, "kinetic_energy": "Rb 86%"}, {"frequency_cm-1": 71, "symmetry": "Bg", "relative_intensity": null, "raman_active": true, "kinetic_energy": "Rb 73%, O 24%"}, {"frequency_cm-1": 73, "symmetry": "Bu (⊥ b)", "relative_intensity": 2, "raman_active": false, "kinetic_energy": "Rb 95%"}, {"frequency_cm-1": 73, "symmetry": "Ag", "relative_intensity": null, "raman_active": true, "kinetic_energy": "Rb 99%"}, {"frequency_cm-1": 76, "symmetry": "Au (∥ b)", "relative_intensity": 12, "raman_active": false, "kinetic_energy": "Rb 65%, Ga 19%, O 16%"}, {"frequency_cm-1": 86, "symmetry": "Ag", "relative_intensity": null, "raman_active": true, "kinetic_energy": "Rb 99%"}, {"frequency_cm-1": 87, "symmetry": "Au (∥ b)", "relative_intensity": 4, "raman_active": false, "kinetic_energy": "Rb 80%"}, {"frequency_cm-1": 89, "symmetry": "Ag", "relative_intensity": null, "raman_active": true, "kinetic_energy": "Rb 58%, Ga 26%, O 16%"}, {"frequency_cm-1": 91, "symmetry": "Bg", "relative_intensity": null, "raman_active": true, "kinetic_energy": "Rb 80%, O 19%"}, {"frequency_cm-1": 93, "symmetry": "Bu (⊥ b)", "relative_intensity": 5, "raman_active": false, "kinetic_energy": "Rb 82%"}, {"frequency_cm-1": 108, "symmetry": "Bg", "relative_intensity": null, "raman_active": true, "kinetic_energy": "Rb 76%"}, {"frequency_cm-1": 113, "symmetry": "Au (∥ b)", "relative_intensity": 8, "raman_active": false, "kinetic_energy": "Rb 76%, O 19%"}, {"frequency_cm-1": 115, "symmetry": "Bu (⊥ b)", "relative_intensity": 10, "raman_active": false, "kinetic_energy": "Rb 64%, Ga 25%"}, {"frequency_cm-1": 126, "symmetry": "Bu (⊥ b)", "relative_intensity": 16, "raman_active": false, "kinetic_energy": "Rb 73%"}, {"frequency_cm-1": 126, "symmetry": "Ag", "relative_intensity": null, "raman_active": true, "kinetic_energy": "Rb 46%, Ga 28%, O 26%"}, {"frequency_cm-1": 127, "symmetry": "Bg", "relative_intensity": null, "raman_active": true, "kinetic_energy": "Rb 59%, O 41%"}, {"frequency_cm-1": 143, "symmetry": "Bu (⊥ b)", "relative_intensity": 22, "raman_active": false, "kinetic_energy": "Rb 51%, Ga 32%, O 17%"}, {"frequency_cm-1": 151, "symmetry": "Ag", "relative_intensity": null, "raman_active": true, "kinetic_energy": "Rb 94%"}, {"frequency_cm-1": 153, "symmetry": "Bg", "relative_intensity": null, "raman_active": true, "kinetic_energy": "Ga 38%, O 35%, Rb 27%", "motion": "turns Ga₂O₆ groups"}, {"frequency_cm-1": 193, "symmetry": "Au (∥ b)", "relative_intensity": 12, "raman_active": false, "kinetic_energy": "O 88%", "motion": "bends Ga₂O₆ groups"}, {"frequency_cm-1": 208, "symmetry": "Au (∥ b)", "relative_intensity": 0, "raman_active": false, "kinetic_energy": "O 95%", "motion": "bends Ga₂O₆ groups"}, {"frequency_cm-1": 223, "symmetry": "Bg", "relative_intensity": null, "raman_active": true, "kinetic_energy": "O 99%", "motion": "bends Ga₂O₆ groups"}, {"frequency_cm-1": 241, "symmetry": "Ag", "relative_intensity": null, "raman_active": true, "kinetic_energy": "O 50%, Ga 47%", "motion": "bends Ga₂O₆ groups"}, {"frequency_cm-1": 241, "symmetry": "Bg", "relative_intensity": null, "raman_active": true, "kinetic_energy": "O 75%, Ga 24%", "motion": "bends Ga₂O₆ groups"}, {"frequency_cm-1": 256, "symmetry": "Ag", "relative_intensity": null, "raman_active": true, "kinetic_energy": "O 52%, Ga 47%", "motion": "bends Ga₂O₆ groups"}, {"frequency_cm-1": 264, "symmetry": "Bu (⊥ b)", "relative_intensity": 34, "raman_active": false, "kinetic_energy": "O 83%, Ga 16%", "motion": "bends Ga₂O₆ groups"}, {"frequency_cm-1": 286, "symmetry": "Bu (⊥ b)", "relative_intensity": 66, "raman_active": false, "kinetic_energy": "O 87%", "motion": "bends Ga₂O₆ groups"}, {"frequency_cm-1": 324, "symmetry": "Au (∥ b)", "relative_intensity": 37, "raman_active": false, "kinetic_energy": "O 75%, Ga 24%", "motion": "bends Ga₂O₆ groups"}, {"frequency_cm-1": 344, "symmetry": "Ag", "relative_intensity": null, "raman_active": true, "kinetic_energy": "O 72%, Ga 28%", "motion": "bends Ga₂O₆ groups"}, {"frequency_cm-1": 434, "symmetry": "Ag", "relative_intensity": null, "raman_active": true, "kinetic_energy": "O 97%", "motion": "stretches Ga–O antisymmetrically"}, {"frequency_cm-1": 472, "symmetry": "Bu (⊥ b)", "relative_intensity": 77, "raman_active": false, "kinetic_energy": "O 78%, Ga 22%", "motion": "stretches Ga–O"}, {"frequency_cm-1": 493, "symmetry": "Bu (⊥ b)", "relative_intensity": 95, "raman_active": false, "kinetic_energy": "O 79%, Ga 21%", "motion": "stretches Ga–O"}, {"frequency_cm-1": 570, "symmetry": "Ag", "relative_intensity": null, "raman_active": true, "kinetic_energy": "O 93%", "motion": "stretches Ga–O symmetrically"}, {"frequency_cm-1": 582, "symmetry": "Bg", "relative_intensity": null, "raman_active": true, "kinetic_energy": "O 79%, Ga 21%", "motion": "stretches Ga–O antisymmetrically"}, {"frequency_cm-1": 590, "symmetry": "Au (∥ b)", "relative_intensity": 100, "raman_active": false, "kinetic_energy": "O 80%, Ga 20%", "motion": "stretches Ga–O antisymmetrically"}, {"frequency_cm-1": 608, "symmetry": "Bu (⊥ b)", "relative_intensity": 21, "raman_active": false, "kinetic_energy": "O 98%", "motion": "stretches Ga–O symmetrically"}, {"frequency_cm-1": 632, "symmetry": "Ag", "relative_intensity": null, "raman_active": true, "kinetic_energy": "O 93%", "motion": "stretches Ga–O symmetrically"}]}, "structure": {"cell": {"a": 7.403, "b": 11.461, "c": 6.795, "beta": 103.7}, "sites": [["Rb", "4g", 0, 0.1935, 0], ["Rb", "4h", 0, 0.2624, 0.5], ["Rb", "4i", 0.3719, 0, 0.1539], ["Ga", "4i", 0.1644, 0, 0.6483], ["O", "4i", 0.097, 0, 0.356], ["O", "8j", 0.2163, 0.368, 0.2342]], "relaxed_in": "r²SCAN", "starting_structure": "a calculated one from the Materials Project"}, "ground_state": {"method": "r²SCAN", "program": "dft", "energy_above_hull_meV_per_atom": 0, "magnetic_order": "none"}, "notes_on_the_results": {"notes": ["The second strongest line, at 493 cm⁻¹, is 95% as strong as the strongest, so a small error could make them change places.", "The Born charges, as means over directions and each element's atoms, are 1.19 for Rb, 2.22 for Ga and −1.93 for O. A line's dipole needn't follow from the mean Born charges, since their principal values run from 1.52 to 2.84 for Ga and from −2.43 to −1.45 for O."]}, "run_times": {"this_property": ["r²SCAN DFPT Γ-point phonons, permittivity and Born charges with their ground state (14 atoms, 36 k-points, further k-points of its own for the field's response): 20 s on 16 vCPUs (AMD EPYC)."]}}